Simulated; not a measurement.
{"series": "Films of RhB (space group P6_3/mmc) with diffuse faces", "what_changes": "the face and the current's direction", "about": "These values are gathered from the members' own records, and the series may have further members that aren't given here. A pair of members is compared in the methods that have both. The methods disagree on it if two put it in opposite orders, each by more than any stated margin, and it's otherwise too close to tell if one is within that margin. Signs are counted likewise. A percentage is null where the mean size is within the margin. Agreement between methods doesn't show that they're right.", "quantities": [{"quantity": "the resistivity at 10 nm and 295 K, in µΩ cm", "methods_and_checks": ["Plane-wave PAW DFT, on perfect crystals, each at its functional's own 0 K lattice. Each film or square line is a flawless single crystal at 295 K, with the bulk's bands, and with walls that are assumed to scatter every electron diffusely. Grain boundaries, liners, surface states and confinement are left out, so the narrowest widths only show that model's limit. It's solved in the relaxation-time approximation, in which each state takes the transport time of the nearest patch of the Fermi surface in the bulk's full Boltzmann solution for scattering by phonons. A mean is over 192 evenly spread orientations, as for long grains in series. This model passed its lab check on elemental metals' films. With diffuse faces the main method differed from 16 measured rises in resistivity of thin single-crystal films, of 6 elemental metals and nearly all from one laboratory, by 39% on average (12 too low), where our limit for passing is 50%, and gave about half of the one magnet's. It differed from 12 less certain values by a factor of 1.5 on average. An earlier study of this model missed a stricter limit on more films. Lines are unchecked. No compound has a firm check. The indices count a conventional cell whose a, b and c are 3.36, 3.36 and 4.13 Å."], "members": [{"member": "(0001), with the current along [11-20]", "r²SCAN": 17.5, "PBEsol": 17.1, "RPBE": 18.8, "r²SCAN with spin–orbit coupling": 17.4}, {"member": "(0001), with the current at right angles to [11-20]", "r²SCAN": 17.5, "PBEsol": 17.1, "RPBE": 18.8, "r²SCAN with spin–orbit coupling": 17.4}, {"member": "(10-10), with the current along [-12-10]", "r²SCAN": 17.8, "PBEsol": 17.7, "RPBE": 18.8, "r²SCAN with spin–orbit coupling": 17.8}, {"member": "(10-10), with the current at right angles to [-12-10]", "r²SCAN": 10.2, "PBEsol": 9.75, "RPBE": 11.2, "r²SCAN with spin–orbit coupling": 10.4}, {"member": "(11-20), with the current along [0001]", "r²SCAN": 10.4, "PBEsol": 9.94, "RPBE": 11.4, "r²SCAN with spin–orbit coupling": 10.7}, {"member": "(11-20), with the current at right angles to [0001]", "r²SCAN": 19.3, "PBEsol": 19.2, "RPBE": 20.4, "r²SCAN with spin–orbit coupling": 19.4}, {"member": "(10-11), with the current along [-12-10]", "r²SCAN": 19.2, "PBEsol": 18.9, "RPBE": 20.3, "r²SCAN with spin–orbit coupling": 19.2}, {"member": "(10-11), with the current at right angles to [-12-10]", "r²SCAN": 15.3, "PBEsol": 15.3, "RPBE": 16.1, "r²SCAN with spin–orbit coupling": 15.4}], "agreement": {"margin": 0.2, "all methods": {"on_each_member's_sign": {"agree": 8, "disagree": 0}, "on_each_pair's_order": {"agree": 23, "disagree": 0, "too_close_to_tell": 5}}, "PBEsol against r²SCAN": {"on_each_member's_sign": {"agree": 8, "disagree": 0}, "on_each_pair's_order": {"agree": 25, "disagree": 0, "too_close_to_tell": 3}, "mean_difference": -0.276, "mean_absolute_difference_as_percent_of_the_mean_size": 1.7, "mean_absolute_difference_in_changes_between_members_as_percent_of_their_mean_size": 5.2}, "RPBE against r²SCAN": {"on_each_member's_sign": {"agree": 8, "disagree": 0}, "on_each_pair's_order": {"agree": 23, "disagree": 0, "too_close_to_tell": 5}, "mean_difference": 1.08, "mean_absolute_difference_as_percent_of_the_mean_size": 6.8, "mean_absolute_difference_in_changes_between_members_as_percent_of_their_mean_size": 4.7}, "r²SCAN with spin–orbit coupling against r²SCAN": {"on_each_member's_sign": {"agree": 8, "disagree": 0}, "on_each_pair's_order": {"agree": 25, "disagree": 0, "too_close_to_tell": 3}, "mean_difference": 0.0625, "mean_absolute_difference_as_percent_of_the_mean_size": 0.7, "mean_absolute_difference_in_changes_between_members_as_percent_of_their_mean_size": 4.1}}}]}